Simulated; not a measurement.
{"formula": "C11H14N2O4S", "space_group": "P2_1", "property": "Bader charges", "method": {"name": "r²SCAN+rVV10, with Bader's analysis of the density", "program": "our DFT code", "known_error": "In our tests on over 100 crystals, our DFT code's and VASP's mean charges of an element differed by 0.01 e in the median, and by about 0.3 e at most, in perchlorates, where our DFT code's match a calculation with all the electrons."}, "notes": ["Sites are numbered by element in the order of the structure's list, and are given only where an element's atoms differ by 0.05 e or more.", "A Bader charge is not an oxidation state: in a salt it's usually smaller, and in an alloy it also counts how the atoms share the space.", "Our own script averages the atoms' charges, and gives any maximum of the density on a bond between two like atoms of a non-metal or metalloid to those atoms.", "The remaining notes are on the crystal's structure and ground state.", "In a crystal of molecules, the gap in r²SCAN+rVV10 was typically 35 to 45% narrower than by G₀W₀ in our tests."], "values": {"mean_charges_e": {"C": 0.27, "H": 0.14, "O": -1.31, "N": -1.41, "S": 3.16}, "charges_of_unlike_sites_e": {"C1": -0.04, "C2": -0.05, "C3": -0.05, "C4": -0.04, "C5": 0.01, "C6": -0.22, "C7": -0.04, "C8": 2.15, "C9": 0.43, "C10": 0.45, "C11": 0.37, "H1": 0.06, "H2": 0.11, "H3": 0.11, "H4": 0.07, "H5": 0.04, "H6": 0.06, "H7": 0.08, "H8": 0.13, "H9": 0.13, "H10": 0.05, "H11": 0.49, "H12": 0.05, "H13": 0.04, "H14": 0.5, "O1": -1.27, "O2": -1.4, "O3": -1.39, "O4": -1.16, "N1": -1.32, "N2": -1.49}, "mean_basin_volumes_Å3": {"C": 9.9, "H": 5.7, "O": 17.2, "N": 14.1, "S": 5.6}}, "structure": {"cell": {"a": 4.999, "b": 9.216, "c": 13.125, "beta": 99.25}, "sites": [["C", "2a", 0.05, 0, 0.2534], ["C", "2a", 0.0939, 0.9158, 0.083], ["C", "2a", 0.1313, 0.4981, 0.9583], ["C", "2a", 0.1841, 0.9173, 0.1889], ["C", "2a", 0.1745, 0.5843, 0.7873], ["C", "2a", 0.2314, 0.6223, 0.3733], ["C", "2a", 0.2624, 0.5829, 0.8941], ["C", "2a", 0.2782, 0.9112, 0.7918], ["C", "2a", 0.2918, 0.1502, 0.8565], ["C", "2a", 0.3174, 0.6721, 0.7201], ["C", "2a", 0.3575, 0.6266, 0.6265], ["H", "2a", 0.1235, 0.0032, 0.3358], ["H", "2a", 0.1175, 0.7235, 0.3668], ["H", "2a", 0.1226, 0.5395, 0.4095], ["H", "2a", 0.1521, 0.1163, 0.9074], ["H", "2a", 0.1972, 0.8519, 0.0317], ["H", "2a", 0.1829, 0.2072, 0.7898], ["H", "2a", 0.2039, 0.4954, 0.0406], ["H", "2a", 0.2701, 0.5852, 0.2982], ["H", "2a", 0.3053, 0.5171, 0.6006], ["H", "2a", 0.3627, 0.8564, 0.2221], ["H", "2a", 0.3672, 0.3252, 0.2402], ["H", "2a", 0.4475, 0.2206, 0.8973], ["H", "2a", 0.4385, 0.6467, 0.9259], ["H", "2a", 0.4535, 0.823, 0.5626], ["O", "2a", 0.0354, 0.9039, 0.7936], ["O", "2a", 0.3191, 0.0147, 0.5312], ["O", "2a", 0.3184, 0.2703, 0.5933], ["O", "2a", 0.4333, 0.0276, 0.8234], ["N", "2a", 0.4316, 0.8056, 0.7581], ["N", "2a", 0.4863, 0.7134, 0.5617], ["S", "2a", 0.4541, 0.1535, 0.5496]], "relaxed_in": "r²SCAN+rVV10", "starting_structure": "a measured one from the Crystallography Open Database"}, "ground_state": {"method": "r²SCAN+rVV10", "program": "our DFT code", "energy_above_hull_meV_per_atom": 217, "magnetic_order": "none"}, "notes_on_the_results": {"notes": ["The basins leave out 2% of the cell, where the density is under 0.001 electrons per bohr³."]}, "run_times": {"this_property": ["Our DFT code, r²SCAN+rVV10 single point with Bader charges (64 atoms, 72 k-points): 87 s on 16 vCPUs (Intel Xeon)."]}}